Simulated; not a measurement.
{"formula": "CaAlTaO5", "space_group": "P2_1/c", "property": "effective masses", "method": {"name": "r²SCAN without spin–orbit coupling or phonons, as the bare bands' conductivity masses, averaged over each edge's carriers at 300 K", "program": "The DFT code and BoltzTraP2 26.3.1", "known_error": "We have no test on bands as narrow as its holes', whose masses depend strongly on the functional, and whose real carriers often hop as small polarons, while in our tests the electrons' masses of 12 semiconductors were 8% off HSE06's."}, "notes": ["A carrier's mass is the harmonic mean over directions.", "The distance to the next band is the least at one k-point, among the states within 0.1 eV of the edge.", "Spin–orbit coupling on its heavy atoms can change the masses markedly.", "The calculated cell is nearly 2 copies of a smaller one. That folds the bands, so the next band can be the same one, brought from another wavevector.", "The remaining notes are on the crystal's structure and ground state.", "In a wide-gap oxide of Ti, V, Nb, Ta, Mo or W, the gap in r²SCAN is typically 0 to 15% below the measured edge of absorption, by our tests."], "values": {"electron_mass_mₑ": 1.2, "electron_masses_by_direction_mₑ": {"at 12° from [101]": 0.53, "at 3° from [10−1]": 2.4, "along b": 3.6}, "electron_density_of_states_mass_mₑ": 1.6, "effective_density_of_conduction_states_at_300_K_per_cm3": 5.2e+19, "distance_to_the_next_conduction_band_eV": 0.01, "hole_mass_mₑ": 3.1, "hole_masses_by_direction_mₑ": {"at 2° from [10−1]": 2.2, "at 6° from [101]": 2.6, "along b": 7.3}, "hole_density_of_states_mass_mₑ": 5.0, "effective_density_of_valence_states_at_300_K_per_cm3": 2.8e+20, "distance_to_the_next_valence_band_eV": 0.0}, "structure": {"cell": {"a": 6.72, "b": 8.938, "c": 7.65, "beta": 118.71}, "sites": [["Ca", "4e", 0.2484, 0.1675, 0.7486], ["Al", "4e", 0.2503, 0.6835, 0.25], ["Ta", "2a", 0, 0, 0], ["Ta", "2d", 0.5, 0, 0.5], ["O", "4e", 0.0092, 0.7039, 0.6127], ["O", "4e", 0.2209, 0.558, 0.4121], ["O", "4e", 0.2503, 0.0744, 0.2498], ["O", "4e", 0.2781, 0.5582, 0.0867], ["O", "4e", 0.4911, 0.7038, 0.8871]], "relaxed_in": "r²SCAN", "starting_structure": "a calculated one from the Materials Project"}, "ground_state": {"method": "r²SCAN", "program": "dft", "energy_above_hull_meV_per_atom": 7, "magnetic_order": "none"}, "notes_on_the_results": {"notes": ["The remaining notes are on the crystal's structure and ground state.", "The crystal's structure is within 0.1 Å of space group C2/c."]}, "run_times": {"this_property": ["r²SCAN single point with band energies, 5 runs (32 atoms, 24 k-points): from 18 s (bands at 50 k-points) to 37 s (bands at 320 k-points) on 16 vCPUs (AMD EPYC), summing to 2.4 min.", "r²SCAN single point with band energies (32 atoms, 24 k-points, bands at 1 k-point): 18 s on 4 vCPUs (AMD EPYC).", "BoltzTraP2, band interpolation and Boltzmann transport (32 atoms, 12 bands, 540 irreducible k-points): 7 s on 4 vCPUs (Intel Xeon).", "Together these used 40 vCPU-minutes."]}}